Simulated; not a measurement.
{"film": "amorphous In–Si oxide (In:Si = 5:1)", "defect": "one added H", "series": "Added H atoms in amorphous In–Si oxide (In:Si = 5:1), from site to site", "method": "Plane-wave PAW DFT in our DFT code, at the one k-point (¼, ¼, ¼) and at the film's own fixed lattice. r²SCAN found the structures, with the middle of a smooth cutoff at 330 eV in the searches and then at 540 eV. HSE06, DD-PBE0 and HISS are single points at those structures, at 510 eV. DD-PBE0 has 1/ε∞ = 0.274 of exact exchange, by the film's calculated ε∞, and HISS is a double range-separated hybrid. An even number of electrons was relaxed without spin, and then tested for a lower magnetic state in r²SCAN, but in the hybrids only at saddles with a narrow gap. \"HSE06, relaxed\" is no single point, but has each structure converged again in HSE06. At each charge DFT relaxed starting structures about the site, and for a full shell that stayed there a learned potential proposed more. The lowest form at the site was taken, which needn't be the lowest in the cell. Where hops were searched, it then settled, step by step, into any lower minimum that it reaches with its electrons kept, either over less than 0.2 eV or, if that minimum is no hop away, by a way no higher than its lowest hop. Values are for the settled form unless they say otherwise. H was searched throughout one sphere, of radius 3.5 Å about an O, so its forms lie at different places. At +1 it's a hydroxyl. At −1 it was searched as H⁻ on metal, and separately as a hydroxyl beside two electrons that metals trap within 4.2 Å of the H, and a level takes the lower of those in each method unless it says otherwise. That second search mostly began by drawing two metals together as the O between them made way, or by making room for a lone pair on any Sn, Sb or Ge. It had no learned potential, hops or settling, so how fast its form arises is unknown, and charge 0 wasn't started from it. A hop moves an O or H by over 1.5 Å to another site, or changes what an H is bonded to. It keeps any trapped electrons at every minimum and saddle on its way, and in r²SCAN has a barrier back of at least 0.15 eV. Its barrier is r²SCAN's highest saddle over the start, with no zero-point energy or correction for images. Where it has several, those within 0.1 eV of that one were tested too, and some lower ones, as where its prefactor is large. Its rate adds the waiting time over any of them that lengthens the wait by a quarter or more in some method. An untested one may still be the slowest. A rate is along that one way, and counts no time in any minimum but the start. A hop's end may fall further. A single hop may be undone, so these aren't the activation energies of diffusion. Climbing-image nudged elastic bands (NEBs) ran towards the likeliest neighbouring minima. A saddle was sought at each hump, and any that converged was relaxed down both sides, until saddles, or NEBs with no hump, joined the two ends, or a few rounds had run. The lowest hops found are given, with each sort of end in turn. Rates are from harmonic transition-state theory with quantum modes and no thermal expansion, times Skodje and Truhlar's tunnelling factor for a parabolic barrier. A prefactor is one saddle's rate divided by exp(−barrier/kT), so it includes the zero-point energy, which the barrier leaves out. Every method's rate has r²SCAN's prefactor, in which any other mode within 15 cm⁻¹ of zero counts as 15. The modes are the whole cell's, at the lower cutoff. Structures and charges are r²SCAN's. A metal counts as bonded to O and to H within 2.65 and 2.45 Å for In and 2.15 and 1.95 Å for Si. A bond to O is broken or made if it passes that by 0.15 Å on both sides. Coordinates are in Å from the O, the vacant site, the H or the middle of two H.", "film's_making": "The film is modelled by 6 cubic and periodic cells of 155 atoms, with no surface and no hydrogen of their own. They're fully oxidised (In at +3, Si at +4), so no cation dopes them, and they have no carriers. A learned potential cooled each from a melt, at 30 K/ps from 1,900 to 700 K, at no pressure. Its cations began mixed at random, and cells so small can't show whether they would separate. r²SCAN relaxed the cells to zero pressure, though a cube keeps a shear stress, mostly of 1 to 2 GPa, and aged them: it put a vacancy (neutral, and +2) or a proton at each O, or a hydride beside each metal atom, relaxed, undid that and relaxed again, and kept forms that were over 0.04 eV lower with no O–O or metal–metal bond. A wider search can still find lower ones. A sputtered or ALD film isn't made so, and its structure may differ.", "known_errors": "A random sample of defects was repeated, across some tens of amorphous oxides of In or Sn with various other cations. At the same structures, 55 r²SCAN barriers differed in VASP by 0.04 eV (root mean square; 5% of their mean). Against the RPA at the same structures, 227 barriers differed by 14% of their mean in r²SCAN, 8% in HSE06, 7% in DD-PBE0 and 18% in HISS (root mean squares). On average r²SCAN's were 7% lower, and HISS's 7% higher. The following tests are of the same methods in amorphous In–Ga–Zn oxides, and not in this film. At 34 sites r²SCAN's search was repeated with twice the effort and another seed. Of their 50 lowest barriers, 37 stayed within 0.05 eV. The rest moved by a median of 24%, and three several-fold, mostly as the defect began in another form. At the full cutoff and with opposite finite differences, 12 hops' r²SCAN prefactors moved by 0.08 of a decade (root mean square; 20%), but the harmonic approximation itself wasn't tested. Converged again in cells eight times as large, in r²SCAN at the lower cutoff, 61 barriers moved by 0.10 eV (root mean square; 12% of their mean), and most where the defect rearranges the film widely. Nine more had saddles whose filled level lay over r²SCAN's conduction edge or within 0.3 eV of it, and at least four of those ionised. Even with their electrons kept at the defect, the nine fell by 25% on average (17% in HSE06 at those structures), and two by over 75%. ", "lab_check": "Nothing that this method gives for defects in this film has been checked against measurements. Against six measured amorphous oxides with Sn or Mg, HSE06's gaps were on average 31% too narrow, and HISS's and DD-PBE0's 12 and 15% off (root mean squares). What follows is of the same method in oxides of In, Ga and Zn alone. We found no measurement of single hops in a film, or of H⁻'s, so only H⁺'s long-range diffusion was tested. For H⁺ in crystalline In₂O₃, HSE06's diffusivity at 450 °C was 6 times the measured one, within our bar of 30 times, but its activation energy was 44% (0.21 eV) too high, which misses our bar of 25%. In amorphous InGaZnO₄, HSE06's diffusivity (a geometric mean of eight cells) was off from four measured ones by a factor of 12 (from the logarithms' root mean square), within the bar of 30, being about 12 times too low at 100 °C and 19 times too high at 400. Its activation energy was 54% (0.44 eV) over the slope through those four, which misses the bar of 25%, and the other methods' were 46 to 68% over. The search was widened after the first comparison, in which HSE06 had a factor of 14 and 61%. The four are from one study, by way of a later paper's figure, of films rich in H whose ratio we took to be 1:1:1, and don't lie on one line: deuterium's slope up to 200 °C is 0.89 eV, and H's from 300 °C is 1.29. In crystalline ZnO, where we set no bar as measured slopes disagree, HSE06's diffusivity at 300 °C was about 85 times two measured ones, which traps may lower. Models of films' anneals and transistors' drift that were built on like calculations have missed their tests against measurements.", "cell": {"atoms": "In50 Si10 O95", "side_Å": 12.6, "film's_density_g/cm³": 6.14}, "site": "cell 1, site 111, an O that was chosen at random, apart from its cell's others", "charges": [{"charge": "+1", "start": {"hydrogen_is": "a hydroxyl", "hydrogen": [{"nearest_O_Å": 0.988, "next_O_Å": 1.78, "between_those_O_Å": 2.76, "nearest_O's_metals": "In at 2.16 Å (6 O), In at 2.17 Å (6 O), In at 2.45 Å (6 O)", "Bader_charge_e": 0.61}]}, "search": "17 relaxations at neighbouring places, 41 NEBs and 55 saddles", "hops": [{"hop": "the proton moves to another O", "saddles_on_the_way": 3, "at_the_highest": "H turns on its O", "H_moves_Å": [3.07], "film's_change": {"furthest_move": "O by 0.54 Å", "move_over_0.5_Å": "1 O"}, "saddle": {"its_unstable_mode_moves_most": "H", "hydrogen": [{"nearest_O_Å": 0.974, "next_O_Å": 1.99, "between_those_O_Å": 2.83, "nearest_O's_metals": "In at 2.14 Å (6 O), In at 2.20 Å (6 O), In at 2.62 Å (6 O)", "Bader_charge_e": 0.61}], "atoms_within_3.5_Å_of_the_moving_H_xyz": "H 0.00 0.00 0.00; O -0.38 0.05 -0.90; O 1.63 0.42 1.06; In 1.40 1.93 -0.49; In -0.58 -2.05 -1.27; O 1.47 -2.23 -0.59; O -2.31 0.10 1.58; O -1.57 -2.38 0.69; O -0.02 2.93 0.78; In -1.85 2.05 1.33; In -0.85 1.22 -2.69; Si 1.42 0.79 2.62; O 2.57 0.65 -1.67; O -0.14 1.04 3.01; In 3.04 -0.92 -0.29; Si -2.60 -1.46 1.57", "imaginary_wavenumber_cm⁻¹": 216}, "end": {"hydrogen_is": "a hydroxyl", "hydrogen": [{"nearest_O_Å": 0.985, "next_O_Å": 1.88, "between_those_O_Å": 2.66, "nearest_O's_metals": "In at 2.17 Å (6 O), In at 2.23 Å (6 O), In at 2.31 Å (6 O)", "Bader_charge_e": 0.6}]}, "end_over_the_start_eV": {"r²SCAN": 0.28, "HSE06": 0.29, "DD-PBE0": 0.28, "HISS": 0.29, "HSE06, relaxed": 0.29}, "barrier_eV": {"r²SCAN": 0.46, "HSE06": 0.47, "DD-PBE0": 0.46, "HISS": 0.45, "HSE06, relaxed": 0.47}, "barrier's_range_across_methods": {"eV": 0.02, "percent_of_their_mean": 4}, "zero-point_change_eV": -0.04, "other_saddles_that_slow_it": [{"over_r²SCAN's_highest_eV": {"r²SCAN": -0.03, "HSE06": -0.03, "DD-PBE0": -0.03, "HISS": -0.02}, "imaginary_wavenumber_cm⁻¹": 194, "zero-point_change_eV": -0.01, "prefactor_THz": {"100 °C": 5.2, "250 °C": 5.5, "400 °C": 5.7}}, {"over_r²SCAN's_highest_eV": {"r²SCAN": -0.03, "HSE06": -0.05, "DD-PBE0": -0.04, "HISS": -0.02}, "imaginary_wavenumber_cm⁻¹": 824, "zero-point_change_eV": -0.1, "prefactor_THz": {"100 °C": 190.0, "250 °C": 71.0, "400 °C": 43.0}}], "rates": {"100 °C": {"prefactor_THz": 30.0, "log10_of_the_rate_per_second": {"r²SCAN": 6.7, "HSE06": 6.7, "DD-PBE0": 6.7, "HISS": 6.8, "HSE06, relaxed": 6.7}, "range_in_decades": 0.2, "H's_rate_over_D's": 1.2}, "250 °C": {"prefactor_THz": 28.0, "log10_of_the_rate_per_second": {"r²SCAN": 8.4, "HSE06": 8.4, "DD-PBE0": 8.4, "HISS": 8.5, "HSE06, relaxed": 8.4}, "range_in_decades": 0.1, "H's_rate_over_D's": 1.2}, "400 °C": {"prefactor_THz": 27.0, "log10_of_the_rate_per_second": {"r²SCAN": 9.3, "HSE06": 9.3, "DD-PBE0": 9.4, "HISS": 9.4, "HSE06, relaxed": 9.3}, "range_in_decades": 0.1, "H's_rate_over_D's": 1.2}}, "notes": ["Its rates, and H's over D's (in r²SCAN), count the other saddles given too, while the barrier and the prefactor beside them are those of r²SCAN's highest alone. A height over it is from single points at both saddles, as the search left them, with spin tested only at a narrow gap. Relaxed HSE06 takes HSE06's."]}, {"hop": "the proton moves to another O", "saddles_on_the_way": 3, "H_moves_Å": [3.36], "film's_change": {"furthest_move": "O by 0.58 Å", "move_over_0.5_Å": "1 O"}, "saddle": {"its_unstable_mode_moves_most": "H", "hydrogen": [{"nearest_O_Å": 1.216, "next_O_Å": 1.25, "between_those_O_Å": 2.4, "nearest_O's_metals": "In at 2.13 Å (6 O), In at 2.15 Å (6 O), In at 2.27 Å (6 O)", "Bader_charge_e": 0.59}], "atoms_within_3.5_Å_of_the_moving_H_xyz": "H 0.00 0.00 0.00; O -0.51 0.06 1.10; O 0.11 0.31 -1.21; In -1.61 1.39 -0.16; In -1.06 -2.00 1.37; O 2.38 0.74 0.95; In 2.36 0.57 -1.15; In 0.73 1.67 2.09; O -0.80 -2.65 -0.65; In -1.06 -1.49 -2.32; O 1.00 -2.28 1.90; O -0.55 3.02 0.70; O -2.77 -0.36 -1.46; O 2.36 -1.27 -2.08", "imaginary_wavenumber_cm⁻¹": 1062}, "end": {"hydrogen_is": "a hydroxyl", "hydrogen": [{"nearest_O_Å": 0.971, "next_O_Å": 2.32, "between_those_O_Å": 2.85, "nearest_O's_metals": "In at 2.20 Å (6 O), In at 2.41 Å (6 O), In at 2.47 Å (6 O), In at 2.56 Å (6 O)", "Bader_charge_e": 0.57}]}, "end_over_the_start_eV": {"r²SCAN": 0.49, "HSE06": 0.55, "DD-PBE0": 0.55, "HISS": 0.59, "HSE06, relaxed": 0.56}, "barrier_eV": {"r²SCAN": 0.79, "HSE06": 0.92, "DD-PBE0": 0.95, "HISS": 1.11, "HSE06, relaxed": 0.93}, "barrier's_range_across_methods": {"eV": 0.31, "percent_of_their_mean": 33}, "zero-point_change_eV": -0.16, "rates": {"100 °C": {"prefactor_THz": 4600.0, "log10_of_the_rate_per_second": {"r²SCAN": 5.0, "HSE06": 3.3, "DD-PBE0": 2.9, "HISS": 0.7, "HSE06, relaxed": 3.2}, "range_in_decades": 4.2, "H's_rate_over_D's": 4.9}, "250 °C": {"prefactor_THz": 1100.0, "log10_of_the_rate_per_second": {"r²SCAN": 7.4, "HSE06": 6.2, "DD-PBE0": 5.9, "HISS": 4.4, "HSE06, relaxed": 6.1}, "range_in_decades": 3.0, "H's_rate_over_D's": 3.0}, "400 °C": {"prefactor_THz": 540.0, "log10_of_the_rate_per_second": {"r²SCAN": 8.8, "HSE06": 7.9, "DD-PBE0": 7.7, "HISS": 6.5, "HSE06, relaxed": 7.8}, "range_in_decades": 2.3, "H's_rate_over_D's": 2.4}}}, {"hop": "the proton moves to another O", "saddles_on_the_way": 2, "at_the_highest": "H turns on its O", "H_moves_Å": [3.02], "film's_change": {"furthest_move": "O by 0.59 Å", "move_over_0.5_Å": "1 O"}, "saddle": {"its_unstable_mode_moves_most": "H", "hydrogen": [{"nearest_O_Å": 0.974, "next_O_Å": 2.41, "between_those_O_Å": 3.15, "nearest_O's_metals": "Si at 1.69 Å (4 O), In at 2.17 Å (5 O)", "Bader_charge_e": 0.64}], "atoms_within_3.5_Å_of_the_moving_H_xyz": "H 0.00 0.00 0.00; O 0.63 -0.19 0.72; Si 0.64 -1.82 1.14; O 0.29 0.59 -2.32; O -2.22 0.21 0.96; O -0.28 2.48 -0.11; In 1.48 1.80 0.94; O -0.85 -2.40 0.85; O 0.36 -2.08 -2.12; Si -3.11 -0.09 -0.39; O 1.75 -2.64 0.34; Si -0.04 -0.85 -3.11; O -2.66 -1.43 -1.17; O 2.96 -0.08 -1.39; In -1.06 2.23 -2.20; O -2.84 1.17 -1.39; O 0.66 -1.98 2.76", "imaginary_wavenumber_cm⁻¹": 342}, "end": {"hydrogen_is": "a hydroxyl", "hydrogen": [{"nearest_O_Å": 0.998, "next_O_Å": 1.7, "between_those_O_Å": 2.68, "nearest_O's_metals": "Si at 1.69 Å (4 O), In at 2.17 Å (5 O)", "Bader_charge_e": 0.66}]}, "end_over_the_start_eV": {"r²SCAN": 0.7, "HSE06": 0.78, "DD-PBE0": 0.8, "HISS": 0.91, "HSE06, relaxed": 0.75}, "barrier_eV": {"r²SCAN": 0.85, "HSE06": 0.94, "DD-PBE0": 0.95, "HISS": 1.05, "HSE06, relaxed": 0.91}, "barrier's_range_across_methods": {"eV": 0.2, "percent_of_their_mean": 22}, "zero-point_change_eV": -0.05, "other_saddles_that_slow_it": [{"over_r²SCAN's_highest_eV": {"r²SCAN": -0.06, "HSE06": -0.08, "DD-PBE0": -0.08, "HISS": -0.09}, "imaginary_wavenumber_cm⁻¹": 316, "zero-point_change_eV": -0.05, "prefactor_THz": {"100 °C": 70.0, "250 °C": 61.0, "400 °C": 58.0}}], "rates": {"100 °C": {"prefactor_THz": 74.0, "log10_of_the_rate_per_second": {"r²SCAN": 2.3, "HSE06": 1.2, "DD-PBE0": 1.0, "HISS": -0.4, "HSE06, relaxed": 1.6}, "range_in_decades": 2.7, "H's_rate_over_D's": 1.4}, "250 °C": {"prefactor_THz": 67.0, "log10_of_the_rate_per_second": {"r²SCAN": 5.5, "HSE06": 4.7, "DD-PBE0": 4.6, "HISS": 3.6, "HSE06, relaxed": 5.0}, "range_in_decades": 1.9, "H's_rate_over_D's": 1.3}, "400 °C": {"prefactor_THz": 65.0, "log10_of_the_rate_per_second": {"r²SCAN": 7.3, "HSE06": 6.7, "DD-PBE0": 6.6, "HISS": 5.9, "HSE06, relaxed": 6.9}, "range_in_decades": 1.5, "H's_rate_over_D's": 1.3}}, "notes": ["Its rates, and H's over D's (in r²SCAN), count the other saddle given too, while the barrier and the prefactor beside them are those of r²SCAN's highest alone. A height over it is from single points at both saddles, as the search left them, with spin tested only at a narrow gap. Relaxed HSE06 takes HSE06's."]}]}, {"charge": "−1", "start": {"hydrogen_is": "a hydroxyl", "hydrogen": [{"nearest_O_Å": 0.982, "next_O_Å": 2.57, "between_those_O_Å": 2.9, "nearest_O's_metals": "In at 2.10 Å (5 O), In at 2.11 Å (6 O)", "Bader_charge_e": 0.51}], "trapped_electrons": {"of_the_highest_filled_level": "In with 4 O has 18% (and gains 0.60 e)"}}, "search": "41 relaxations at neighbouring places, 18 NEBs and 17 saddles", "ionising": "It can give electrons to the conduction band. In r²SCAN the lowest such way found has its top 0.00 eV over the start. That is only an upper bound, and has no rate, since the band lies well over its true edge at this k-point. That way is lower than any hop that was found at this charge, so in r²SCAN it would probably ionise first.", "hops": [{"hop": "from a hydroxyl to H on metal", "saddles_on_the_way": 2, "H_moves_Å": [4.06], "film's_change": {"furthest_move": "O by 0.74 Å", "move_over_0.5_Å": "3 O and 1 In", "bonds_broken": "3 In–O", "bonds_made": "2 In–O"}, "saddle": {"its_unstable_mode_moves_most": "H", "hydrogen": [{"nearest_O_Å": 2.306, "its_metals": "In at 1.75 Å (4 O)", "Bader_charge_e": -0.32}], "atoms_within_3.5_Å_of_the_moving_H_xyz": "H 0.00 0.00 0.00; In 1.29 0.83 0.83; O 1.59 -1.25 -1.11; O -1.65 0.09 -1.62; O -0.61 1.99 1.19; In 0.53 0.12 -2.51; O 1.32 -1.23 1.95; In -1.98 1.88 -0.48; O -2.36 -1.16 1.21; O 1.52 1.82 -1.77; In -0.64 -1.92 2.21; In 0.43 -2.88 -1.73; In 2.54 -2.33 0.53", "imaginary_wavenumber_cm⁻¹": 95}, "end": {"hydrogen_is": "H on metal", "hydrogen": [{"nearest_O_Å": 2.325, "its_metals": "In at 1.87 Å (5 O), In at 2.01 Å (6 O), In at 2.43 Å (6 O)", "Bader_charge_e": -0.43}]}, "end_over_the_start_eV": {"r²SCAN": 1.18, "HSE06": 1.13, "DD-PBE0": 1.03, "HISS": 0.88, "HSE06, relaxed": 1.15}, "barrier_eV": {"r²SCAN": 1.43, "HSE06": 1.36, "DD-PBE0": 1.27, "HISS": 1.13, "HSE06, relaxed": 1.41}, "barrier's_range_across_methods": {"eV": 0.29, "percent_of_their_mean": 22}, "zero-point_change_eV": -0.1, "rates": {"100 °C": {"prefactor_THz": 66.0, "log10_of_the_rate_per_second": {"DD-PBE0": -3.4}, "H's_rate_over_D's": 2.4}, "250 °C": {"prefactor_THz": 27.0, "log10_of_the_rate_per_second": {"DD-PBE0": 1.2}, "H's_rate_over_D's": 1.9}, "400 °C": {"prefactor_THz": 17.0, "log10_of_the_rate_per_second": {"DD-PBE0": 3.7}, "H's_rate_over_D's": 1.6}}}], "notes": ["At the start, in r²SCAN, HSE06, HISS and relaxed HSE06, the highest filled level lies over the conduction edge or within 0.3 eV of it, so in a larger cell the band may take its electrons."]}], "note_on_the_runs": "A run of rough relaxations has up to four, with the time of all and the steps of the longest.", "run_times": ["rough r²SCAN relaxations of a search, in our DFT code, 17 runs (156 atoms): 120 to 1,095 s each on 4 vCPUs (AMD EPYC, Intel Xeon).", "rough r²SCAN bands, with their saddles and descents, in our DFT code, 59 runs (156 atoms): 224 to 5,617 s each on 4 vCPUs (AMD EPYC, AMD EPYC 9755, Intel Xeon).", "r²SCAN saddle search and single point, in our DFT code, 4 runs (156 atoms): 185 to 277 s each on 8 vCPUs (AMD EPYC, AMD EPYC 9755, Intel Xeon).", "single points in HSE06, DD-PBE0, HISS, with the search for lower states, in our DFT code, 8 runs (156 atoms): 35 to 69 s each on one H100.", "HSE06 saddle search and single point, in our DFT code, 4 runs (156 atoms): 28 to 33 s each on one H100.", "r²SCAN relaxation and single point, in our DFT code, 5 runs (156 atoms): 163 to 510 s each on 8 vCPUs (AMD EPYC, Intel Xeon).", "HSE06 relaxation and single point, in our DFT code, 4 runs (156 atoms): 21 to 28 s each on one H100.", "the whole cell's rough r²SCAN force constants, by finite differences, in our DFT code, 9 runs (156 atoms): 137 to 190 s each on one H100.", "single points in r²SCAN, HSE06, DD-PBE0, HISS, with the search for lower states, in our DFT code, 5 runs (156 atoms): 38 to 58 s each on one H100."]}